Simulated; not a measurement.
{"formula": "Fe2Ir", "space_group": "Cmcm", "property": "plasma frequency and Fermi velocity", "method": {"name": "r²SCAN", "program": "The DFT code and BoltzTraP2 26.3.1", "known_error": "In our tests on 28 metals, its plasma frequencies missed the measured ones by 13% in the median and were mostly too high, most of all in the magnets Fe and FeSn, at 1.7 and 2.6 times the measured."}, "notes": ["BoltzTraP2 interpolated the bands from 1110 irreducible k-points. The sums over the Fermi surface are at 300 K, without spin–orbit coupling. The plasma frequency is Drude's, unscreened. All electrons are taken to have one mean free path λ, which isn't calculated. Correlations that make electrons heavier are left out.", "These are the figures of the magnetic order that is given, and can change much with that order.", "The remaining notes are on the crystal's structure and ground state.", "r²SCAN puts the magnetic metals Cr, Fe and Co too low in energy beside many of their compounds, so one that has been made can seem unstable, most of all where that element is among its competing phases.", "The magnetic orders were compared without spin–orbit coupling, which is strong on Ir, and can change which is lowest.", "r²SCAN can give a metal moments that are too large, or that the real one lacks, and can choose the wrong order."], "caution": "The crystal's structure or ground state is in some doubt; see the notes after the results.", "values": {"plasma_frequency_eV": 5.29, "rms_fermi_velocity_1e5_m_per_s": 5.96, "resistivity_times_mean_free_path_1e-16_ohm_m2": 12.3, "lowest_plasma_frequency_eV": 5.06, "highest_plasma_frequency_eV": 5.43, "resistivity_times_mean_free_path_along_best_axis_1e-16_ohm_m2": 11.4, "resistivity_times_mean_free_path_along_worst_axis_1e-16_ohm_m2": 13.3, "spin_polarisation_of_current_percent": 56}, "structure": {"cell": {"a": 2.935, "b": 12.647, "c": 4.215}, "sites": [["Fe", "4c", 0, 0.0874, 0.25], ["Fe", "4c", 0, 0.7486, 0.25], ["Ir", "4c", 0, 0.4161, 0.25]], "relaxed_in": "r²SCAN", "starting_structure": "a calculated one from the Alexandria database"}, "ground_state": {"method": "r²SCAN", "program": "dft", "energy_above_hull_meV_per_atom": 20, "magnetic_order": "ferromagnetic"}, "notes_on_the_results": {"notes": ["The plasma frequency is 5.43 eV along c, 5.39 along a and 5.06 along b, with a root mean square of 5.29.", "The resistivity times λ is 11.4 × 10⁻¹⁶ Ω m² along a, 12.2 along c and 13.3 along b, with a harmonic mean of 12.3.", "The mean plasma frequency is 4.68 eV for the majority spin and 2.48 eV for the minority spin, which add in squares. In these sums the two spins have 0.14 and 0.26 states per eV and atom, with root-mean-square velocities of 8.98 and 3.44 × 10⁵ m/s. With one relaxation time, the current's spin polarisation is 56%, in favour of the majority spin.", "The remaining notes are on the crystal's structure and ground state.", "The crystal's relaxation moved far from the starting structure."]}, "run_times": {"this_property": ["r²SCAN single point with band energies, 6 runs (6 atoms, 1,120 k-points, spin-polarised): from 15 s (bands at 170 k-points) to 23 s (bands at 320 k-points) on 16 vCPUs (AMD EPYC), summing to 1.9 min.", "BoltzTraP2, band interpolation and Boltzmann transport, 3 runs (6 atoms): from 27 s (13 bands, 170 irreducible k-points) to 33 s (14 bands, 1,110 irreducible k-points) on 4 vCPUs (Intel Xeon), summing to 92 s.", "Together these used 36 vCPU-minutes."]}}